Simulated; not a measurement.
{"formula": "BaCaMgSbP", "space_group": "Cmc2_1", "property": "Seebeck coefficient against doping and temperature", "of": {"carriers": "holes"}, "method": {"name": "Boltzmann equation at a constant relaxation time, on HSE06's bands with spin–orbit coupling, as our own script fitted them to its levels and r²SCAN's", "program": "The DFT code and BoltzTraP2 26.3.1", "known_error": "In our tests on 16 doped crystals with gaps under 1 eV in r²SCAN, it missed 66 measured coefficients by 20 μV/K in the median, and nine in ten by under 70. Our checks add no k-points between the lines that a note describes, so a value can occasionally be off by several times what they show, above all where many bands cross near an edge, as in a supercell."}, "notes": ["Each mass is that of one parabolic band with as many holes and the same conductivity or Seebeck coefficient.", "The values without an axis are for grains of all orientations side by side.", "While one sign of carrier conducts, the coefficient depends on how the relaxation time changes with energy, and not on its length. The second set of values has scattering in proportion to the density of states, which in doped crystals missed measurements by more, nearly always falling short, and sometimes had the wrong sign.", "The highest power factor is sought among the dopings of 10¹⁷ to 10²¹ per cm³ that give the coefficient the carriers' own sign, and leave the Fermi level within 0.5 eV of the gap.", "Doping only moves the Fermi level in the static crystal's bands, which is crude at 10²¹ per cm³. Phonon drag and polarons are left out, and whether the crystal can be so doped or so heated isn't calculated.", "The remaining notes are on the crystal's structure and ground state.", "Without spin–orbit coupling, a narrow gap in r²SCAN+rVV10 of a compound of Sb, Te, Hg or Tl can be too wide as well as too narrow."], "values": {"net_doping_per_cm3": [1e+18, 1e+19, 1e+20, 1e+21], "seebeck_coefficient_microvolt_per_K": {"300 K": [497, 302, 125, 36], "600 K": [585, 388, 198, 70], "900 K": [637, 444, 252, 102]}, "seebeck_coefficient_with_scattering_by_density_of_states_microvolt_per_K": {"300 K": [424, 235, 89, 2], "600 K": [527, 331, 147, 12], "900 K": [563, 381, 189, 33]}, "seebeck_coefficient_by_axis_microvolt_per_K": {"a": {"300 K": [498, 303, 127, 38], "600 K": [588, 390, 200, 77], "900 K": [640, 449, 257, 110]}, "b": {"300 K": [471, 279, 126, 38], "600 K": [594, 398, 217, 74], "900 K": [654, 464, 273, 110]}, "c": {"300 K": [501, 305, 122, 31], "600 K": [579, 382, 190, 56], "900 K": [627, 432, 238, 80]}}, "conductivity_over_relaxation_time_1e18_per_ohm_m_s": {"300 K": [0.048, 0.47, 4.3, 27], "600 K": [0.041, 0.4, 3.8, 26], "900 K": [0.035, 0.35, 3.3, 25]}, "conductivity_over_relaxation_time_by_axis_1e18_per_ohm_m_s": {"a": {"300 K": [0.08, 0.8, 7.4, 47], "600 K": [0.07, 0.69, 6.6, 47], "900 K": [0.061, 0.6, 5.8, 45]}, "b": {"300 K": [0.012, 0.11, 0.89, 8.9], "600 K": [0.0094, 0.093, 0.88, 8.1], "900 K": [0.0087, 0.086, 0.84, 7.4]}, "c": {"300 K": [0.05, 0.5, 4.7, 25], "600 K": [0.043, 0.43, 4.0, 24], "900 K": [0.035, 0.35, 3.3, 22]}}, "undoped_seebeck_coefficient_microvolt_per_K": {"600 K": -303, "900 K": -222}, "undoped_seebeck_coefficient_with_scattering_by_density_of_states_microvolt_per_K": {"600 K": -765, "900 K": -531}, "undoped_seebeck_coefficient_by_axis_microvolt_per_K": {"a": {"600 K": -435, "900 K": -313}, "b": {"600 K": -496, "900 K": -302}, "c": {"600 K": 182, "900 K": 102}}, "undoped_conductivity_over_relaxation_time_1e18_per_ohm_m_s": {"600 K": 4.9e-05, "900 K": 0.0041}, "undoped_conductivity_over_relaxation_time_by_axis_1e18_per_ohm_m_s": {"a": {"600 K": 0.0001, "900 K": 0.0085}, "b": {"600 K": 1.5e-05, "900 K": 0.0012}, "c": {"600 K": 3.3e-05, "900 K": 0.0027}}, "undoped_carriers_of_each_sign_per_cm3": {"600 K": 430000000000000.0, "900 K": 4.1e+16}, "fermi_level_below_the_valence_band_top_eV": {"300 K": [-0.08, -0.02, 0.07, 0.29], "600 K": [-0.22, -0.1, 0.03, 0.28], "900 K": [-0.39, -0.21, -0.02, 0.25]}, "conductivity_mass_in_electron_masses": {"300 K": [0.59, 0.6, 0.65, 1.0], "600 K": [0.69, 0.7, 0.74, 1.1], "900 K": [0.81, 0.81, 0.85, 1.1]}, "seebeck_mass_in_electron_masses": {"300 K": [1.0, 1.0, 1.0, 1.2], "600 K": [1.0, 1.0, 1.0, 1.2], "900 K": [1.1, 1.1, 1.1, 1.2]}, "highest_power_factor_over_relaxation_time_1e10_W_per_m_K2_s": {"300 K": 7.0, "600 K": 16, "900 K": 27}, "doping_at_that_power_factor_per_cm3": {"300 K": 7e+19, "600 K": 2e+20, "900 K": 4e+20}, "seebeck_coefficient_at_that_power_factor_microvolt_per_K": {"300 K": 154, "600 K": 155, "900 K": 144}, "gap_of_these_bands_eV": 1.19}, "structure": {"cell": {"a": 4.514, "b": 17.364, "c": 7.668}, "sites": [["Ba", "4a", 0, 0.2166, 0], ["Ca", "4a", 0, 0.0333, 0.3654], ["Mg", "4a", 0, 0.4073, 0.1951], ["Sb", "4a", 0, 0.4344, 0.5741], ["P", "4a", 0, 0.1574, 0.6087]], "relaxed_in": "r²SCAN+rVV10", "starting_structure": "a calculated one from the Open Quantum Materials Database"}, "ground_state": {"method": "r²SCAN+rVV10", "program": "dft", "energy_above_hull_meV_per_atom": 21, "magnetic_order": "none"}, "notes_on_the_results": {"notes": ["The bands are r²SCAN's, corrected by a fit to HSE06's own levels at 42 k-points. Near the edges the fit misses a point that is left out of it by about 2 meV, on average.", "The bands have a gap of 1.19 eV, against a gap of 0.97 eV in r²SCAN with spin–orbit coupling.", "Within 0.3 eV of their top, the valence bands have maxima at Γ (one valley), at a point near k = (0.07, 1, 0) (2 valleys, in one spin–orbit branch, 0.03 eV lower), at Γ (one valley, 0.19 eV lower) and at the zone-boundary point k = (0, 0, 0.5) (one valley, in one spin–orbit branch, 0.25 eV lower). Here k is in the reciprocal axes of the conventional cell. Valleys with a barrier of under 15 meV between them count as one. Where the coupling parts the spins, a valley that is named for a point may lie beside it. Where two bands cross, the interpolation can make the crossing look like a valley.", "The sums count the calculated bands' states within 1.2 eV of the band edges, with BoltzTraP2's limit on the Fermi function's argument (fd._FD_XMAX) set to 60. For the second set, our script finds the mean squared velocity at each energy in bins of 0.005 meV, on up to eight randomly shifted k-meshes.", "BoltzTraP2 interpolated the bands from 385 k-points that symmetry leaves distinct, and misses further points near the edges by about 3 meV. The crystal's lattice planes lie up to 8.7 Å apart, so each k-point near a band edge was put on a line of 16 across the zone, at right angles to those planes. As a check, the sums were repeated with lines of half as many, and with a Fourier series that is smoother from one line to the next, each time with other random shifts. That changes the given tables of Seebeck coefficients and conductivities by 1% or less, with a coefficient's size taken as at least 86 μV/K and at most 500.", "At 900 K and light doping, the undoped crystal's own electrons and holes shrink the second set's values. Those values then hang on the gap.", "The undoped values hang on the gap, and the coefficient above all on the assumption that electrons and holes have the same relaxation time. At 600 and 900 K they hold only for a perfect crystal, since a real one's defects can outnumber so few carriers. At 300 K so few carriers cross the gap that they aren't given."]}, "run_times": {"this_property": ["r²SCAN single point, 2 runs (10 atoms): 9 s (36 k-points) and 18 s (160 k-points) on 4 vCPUs (AMD EPYC).", "r²SCAN single point with band energies, 2 runs (10 atoms, 36 k-points): 15 s (bands at 17 k-points) and 26 s (bands at 62 k-points) on 4 vCPUs (AMD EPYC).", "r²SCAN+SOC single point with band energies, 5 runs (10 atoms, 36 k-points): from 10 s (bands at 18 k-points) to 76 s (bands at 81 k-points) on 16 vCPUs, summing to 3.4 min.", "Gaussian-process model of a hybrid's correction to the bands, 3 runs: 1 to 2 s each on 4 vCPUs (Intel Xeon), summing to 5 s.", "HSE06+SOC single point with band energies, 3 runs (10 atoms, 36 k-points, light settings): from 70 s (bands at 9 k-points) to 3.0 min (bands at 12 k-points) on 32 vCPUs, summing to 6.8 min.", "r²SCAN+SOC single point with band energies, 2 runs (10 atoms, 36 k-points, bands at 94 k-points): 2.5 min each on 16 vCPUs (Intel Xeon).", "BoltzTraP2, band interpolation and Boltzmann transport, 3 runs (10 atoms, 16 bands): from 11 s (306 irreducible k-points) to 13 s (385 irreducible k-points) on 4 vCPUs (AMD EPYC), summing to 36 s.", "BoltzTraP2, band interpolation and search for valleys (10 atoms, 16 bands, 203 irreducible k-points): 3 s on 4 vCPUs (AMD EPYC).", "Together these used 6.0 vCPU-hours."]}}